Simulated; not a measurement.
{"formula": "V2NiPt3", "space_group": "Pmm2", "property": "magnetic ground state among collinear orders", "method": {"name": "r²SCAN", "program": "dft", "known_error": "On metals of V to Ni other than oxides and halides in our tests, it told rightly whether a magnet has a net moment or is an antiferromagnet in 82 of 96, made strong magnets' net moments 14% too large on average, and gave moments to 13 of 22 that have no magnetic order. Its competing phases and elements may have used any of our builds. Put on one zero, their energies agreed within 0.13 meV per atom in nine of ten, but about one magnetic run in fifty ended in another state."}, "notes": ["The moments are spins alone, and a site's is that within a sphere whose radius is about 0.4 of its atom's shortest bond.", "A label such as V2 counts that element's sites, in the structure's order.", "The values with spin–orbit coupling rest on a further run, with no atom moved and the spins started along c. All the others leave it out.", "Plain r²SCAN's moments in the antiferromagnetic metals that we tested were about right where the measured ones are large, but 1 to 2 μB too high where those are about 2 μB or less. Plain r²SCAN also gives moments, small or large, to many metals that have no magnetic order."], "caution": "Some of these results are doubtful; see the notes after them.", "values": {"magnetic_order": "antiferromagnetic", "kind_of_order_is_decided_in_this_method": true, "net_moment_μB_per_formula_unit": 0.0, "site_moments_μB": {"V2": [0.76, -0.76], "Pt2": [0.04, -0.04], "Pt3": [0.03, -0.03]}, "with_spin_orbit": {"sizes_of_spin_moments_μB": {"V": {"from": 0.0, "to": 0.76}, "Ni": 0.0}}, "without_it_on_the_same_k_points": {"sizes_of_spin_moments_μB": {"V": {"from": 0.15, "to": 0.8}, "Ni": 0.16}}, "list_of_orders": [{"order": "the ground state's order (spins opposed in all of the V2–V2 pairs at 2.69 Å, all at 3.71 Å and none at 8.20 Å)", "energy_meV_per_magnetic_atom": -8.3}, {"order": "spins opposed in all of the V2–V2 pairs at 2.69 Å, all at 3.71 Å and half at 8.20 Å", "energy_meV_per_magnetic_atom": -7.8}, {"order": "spins opposed in all of the V2–V2 pairs at 2.69 Å, all at 3.71 Å and all at 8.20 Å", "energy_meV_per_magnetic_atom": -7.6}, {"order": "spins opposed in all of the V2–V2 pairs at 2.69 Å, none at 3.71 Å and none at 8.20 Å (0.5 μB on V)", "energy_meV_per_magnetic_atom": -2.8}, {"order": "no moments", "energy_meV_per_magnetic_atom": 0}]}, "structure": {"cell": {"a": 2.695, "b": 3.72, "c": 8.194}, "sites": [["V", "1a", 0, 0, 0], ["V", "1d", 0.5, 0.5, 0.4807], ["Ni", "1a", 0, 0, 0.3231], ["Pt", "1a", 0, 0, 0.6378], ["Pt", "1d", 0.5, 0.5, 0.1694], ["Pt", "1d", 0.5, 0.5, 0.8349]], "relaxed_in": "r²SCAN", "starting_structure": "a calculated one from the Open Quantum Materials Database"}, "ground_state": {"method": "r²SCAN", "program": "dft", "energy_above_hull_meV_per_atom": 24}, "notes_on_the_results": {"notes": ["By their coarse meshes of k-points, the list's energies can be several meV off.", "Spins are opposed in all of the V2–V2 pairs at 2.69 Å and in all at 3.72 Å. The spins form alternating (110) layers, 2.2 Å apart. Only some starts reach its moments, and DFT often gives such a metal moments that the real one lacks, so this one's may not be real.", "This is the lowest state found from 12 collinear starts. The list's distances and energies, per magnetic atom, are from rougher runs with fewer k-points, on the structure relaxed from parallel spins. With the two compared states relaxed and with the full k-points, this state lies 9.5 meV per magnetic atom below the state without moments. The list leaves out further states, from −2.2 up. The atoms that count as magnetic here are half of the V."]}}